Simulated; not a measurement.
{"material": "amorphous SiO₂/largely crystalline HfO₂ with an oxide layer of 50% Ge and 50% Mo", "family": "dipole layers between amorphous silica and largely crystalline hafnia", "design": {"dopant": "Mo", "codopant": "Ge", "share": 50}, "added_cations_1e14_per_cm2": {"Ge": 3.63, "Mo": 3.63}, "method": "Learned potentials made this structure. NEP89 quenched the two films, and PET-MAD relaxed them, and then, with every mass set to 25 u, melted the middle of the stack at 5000 K, held it at 3200 K for 4.5 ps, cooled it to 1400 K in 9 ps and then to 100 K, and relaxed it. r²SCAN at 500 eV (PAW, Γ point, dipole correction) then relaxed it for up to 12 steps, towards 0.12 eV/Å. Atoms tagged 0 stayed where the potentials put them, and those tagged 2 moved as one body. The undoped stacks' and crystalline oxides' values were calculated beforehand in the DFT code, with the same PAW files. A threshold shift is the vacuum step of a blank, which is the same stack with a layer of HfO₂, less this stack's.", "check_against_measurements": "This method missed its check: for six elements, differences between mean shifts were 0.32 V off, where 0.25 was allowed and predicting no change gives 0.44. That supports a large change's direction, and not its size. The other quantities are unchecked. No measured shift was compared for Ge. No measured shift was compared for Mo.", "limits": "There is no silicon channel, gate metal or fixed charge, and the layer was put at the interface by hand. The potentials have no explicit long-range electrostatics. PET-MAD's energies favour large dipoles more than r²SCAN's do, so it probably exaggerates differences between layers. The slab's free faces can set its gap. The melt's height is fixed by an assumed volume for each oxide, which the added thickness mostly repeats.", "note": "This is one small glass. Its step scatters from glass to glass by 0.6 to 1.2 V, depending on the layer, so only the mean of many is a prediction. A state's shares are as the DFT code divides it among the atoms, and another division would give other shares.", "zero_of_the_shifts": "The blank only adds HfO₂ to HfO₂, which should shift nothing, yet its vacuum step lies 0.26 ± 0.05 V from that of the stack with no layer, for an unknown cause. So the zero of these shifts is unsure by about that much, and those from the blank were mostly more negative than the measured ones.", "threshold_shift_of_all_cells_V": {"mean": -0.362, "standard_error": 0.067, "cells": 127, "mean_from_the_stack_with_no_layer": -0.097}, "r2SCAN": {"vacuum_step_hafnia_less_silica_eV": 1.058, "slab_gap_eV": 0.33, "highest_filled_state_shares": {"O": 0.95, "Si": 0.0, "Hf": 0.04, "Mo": 0.0, "Ge": 0.0}, "lowest_empty_state_shares": {"O": 0.4, "Si": 0.02, "Hf": 0.0, "Mo": 0.58, "Ge": 0.01}, "threshold_shift_V": -2.112, "largest_force_left_eV_per_angstrom": 0.118, "dopants": {"Ge": {"effective_coordination_number": 3.93, "oxygen_bond_angstrom": 1.752, "share_of_its_oxygens_on_Si": 0.47, "share_of_its_oxygens_on_Hf": 0.2}, "Mo": {"effective_coordination_number": 3.74, "oxygen_bond_angstrom": 1.781, "share_of_its_oxygens_on_Si": 0.29, "share_of_its_oxygens_on_Hf": 0.24}}, "Si_O_Si_bridges": 41, "oxygens_on_one_Si": 14, "O_O_bonds": 0}, "structure_from_the_learned_potentials": {"cell_angstrom": [10.5, 10.5, 30.0], "elements": "O Si O O O Si Si Si Si O O Si O O Si O O Si O O O Si O O O O O Si Si Si O O O O O Si O Si O Si O O O Si Si O O O Si Si O O Si O Si O O O O O O Si O O Si O O O O O O Si Hf O O Hf O Hf O Hf O O Hf O Hf O O O O O Hf Hf Hf O O Hf O O O Hf O Hf O Hf O O O O Hf Hf Hf Hf O Hf O O O Hf O O O O O Hf O Hf O O O O Hf O O O O Hf O O O O O Hf O O Mo O O O Ge O O O O O O Ge O O O Mo O O O O Mo O O O Ge O Ge Mo", "tags": "0001011010000111101011011110001101000101110000011001111010000110010101112222112111222211111122212211222211112211122221122121221111122111212222111111111111111111111111111111", "positions_angstrom": [[9.705, 2.914, 5.265], [5.353, 4.503, 6.676], [2.316, 9.972, 5.79], [6.18, 3.712, 10.567], [0.91, 6.389, 7.606], [9.194, 6.381, 11.823], [5.105, 10.447, 11.711], [0.956, 6.766, 6.006], [0.995, 6.477, 15.177], [6.154, 0.969, 7.871], [7.594, 1.298, 5.703], [10.492, 2.656, 8.415], [0.578, 3.699, 7.32], [7.552, 8.897, 9.856], [4.942, 2.699, 10.837], [1.481, 7.319, 9.923], [1.632, 10.29, 10.664], [9.18, 1.547, 6.042], [5.161, 10.103, 10.13], [6.654, 5.392, 6.297], [1.15, 3.598, 11.63], [2.18, 9.98, 12.193], [1.204, 1.643, 8.793], [1.358, 10.3, 13.556], [0.1, 6.946, 12.411], [5.578, 1.591, 11.925], [9.454, 2.301, 12.258], [7.882, 5.614, 7.302], [3.874, 9.891, 6.326], [2.011, 6.292, 8.791], [9.239, 4.772, 11.85], [6.435, 6.336, 9.934], [5.508, 2.968, 6.159], [2.544, 8.409, 12.28], [10.183, 0.298, 5.692], [0.75, 9.684, 6.255], [4.953, 0.424, 5.624], [7.704, 7.322, 9.53], [9.308, 1.839, 7.64], [2.434, 4.379, 11.043], [0.153, 10.158, 16.005], [3.698, 3.476, 11.434], [0.666, 5.363, 5.183], [6.073, 1.426, 6.306], [3.725, 6.947, 6.489], [9.153, 5.271, 6.457], [5.13, 4.514, 8.297], [2.209, 4.807, 9.48], [10.08, 3.511, 11.337], [10.303, 4.247, 5.999], [4.221, 5.457, 6.031], [9.861, 3.277, 9.765], [0.797, 0.09, 9.273], [9.777, 10.402, 9.83], [6.325, 4.798, 9.372], [3.804, 10.355, 7.891], [7.667, 0.862, 10.923], [2.442, 7.147, 5.553], [4.506, 8.368, 6.252], [0.769, 9.697, 7.888], [0.193, 8.203, 5.789], [8.485, 9.972, 10.655], [5.998, 9.386, 12.497], [7.91, 7.113, 7.952], [4.909, 0.551, 8.84], [8.281, 8.642, 19.127], [7.689, 4.542, 8.523], [4.415, 1.941, 9.527], [3.37, 6.848, 8.085], [3.631, 0.18, 12.278], [9.057, 6.827, 10.271], [1.442, 9.705, 15.135], [0.935, 6.685, 24.378], [0.926, 2.683, 22.81], [0.934, 5.208, 22.994], [4.432, 1.431, 24.39], [0.822, 8.237, 18.22], [0.676, 8.319, 20.405], [2.684, 5.535, 24.81], [0.72, 4.957, 20.533], [2.174, 5.635, 14.371], [6.27, 7.601, 17.217], [6.182, 4.095, 23.284], [6.184, 0.283, 24.817], [0.931, 1.428, 24.39], [7.93, 10.462, 22.996], [6.68, 1.338, 20.685], [1.034, 3.334, 19.514], [2.671, 8.808, 21.02], [2.265, 1.038, 18.407], [4.529, 1.61, 20.767], [2.514, 7.039, 18.055], [7.933, 6.684, 24.381], [4.429, 7.932, 22.803], [0.932, 10.463, 22.989], [8.138, 10.48, 20.184], [2.681, 2.725, 24.765], [7.928, 2.685, 22.805], [2.698, 4.601, 21.257], [1.093, 1.472, 19.972], [6.185, 7.974, 24.758], [7.932, 1.433, 24.389], [4.434, 10.46, 23.002], [2.682, 4.093, 23.289], [9.491, 4.157, 21.224], [2.628, 1.256, 21.158], [4.598, 10.402, 19.672], [4.033, 6.432, 19.275], [6.182, 9.346, 23.286], [9.682, 9.349, 23.275], [7.924, 3.02, 20.597], [9.774, 9.48, 17.66], [10.054, 3.386, 16.635], [4.433, 6.679, 24.385], [2.676, 7.977, 24.756], [9.675, 2.729, 24.767], [7.928, 7.934, 22.796], [4.553, 4.968, 20.536], [4.419, 3.193, 19.654], [9.684, 5.54, 24.808], [4.432, 5.208, 22.995], [7.447, 3.092, 18.651], [9.683, 7.98, 24.746], [4.55, 8.404, 20.252], [4.429, 2.681, 22.805], [2.681, 9.346, 23.281], [6.274, 4.085, 21.243], [7.199, 8.351, 14.706], [9.814, 6.762, 20.768], [9.426, 9.223, 21.276], [3.739, 0.096, 17.664], [9.684, 0.285, 24.806], [6.183, 5.533, 24.809], [6.471, 9.171, 21.086], [10.108, 5.244, 18.648], [7.893, 7.494, 20.761], [2.678, 0.283, 24.809], [2.824, 10.078, 15.875], [7.932, 5.212, 22.993], [0.935, 7.934, 22.792], [6.18, 2.726, 24.76], [9.681, 4.097, 23.29], [9.355, 1.548, 20.538], [1.646, 6.588, 19.803], [7.681, 1.878, 12.546], [8.078, 5.44, 16.884], [5.419, 1.161, 17.329], [7.702, 0.8, 13.801], [6.417, 3.879, 14.959], [8.939, 7.877, 16.636], [4.581, 6.89, 13.716], [3.843, 6.36, 16.378], [3.682, 8.648, 18.256], [10.015, 5.868, 15.042], [0.066, 10.207, 19.377], [7.008, 1.839, 17.532], [8.141, 0.496, 17.993], [6.418, 5.635, 15.097], [4.644, 3.929, 14.696], [7.418, 7.088, 16.125], [8.763, 9.339, 12.144], [2.696, 5.745, 11.841], [7.841, 6.858, 12.58], [7.037, 3.408, 13.312], [3.99, 5.716, 14.762], [1.319, 8.039, 15.007], [1.241, 5.951, 16.738], [6.044, 6.696, 20.611], [7.439, 8.515, 13.014], [7.178, 2.695, 15.932], [1.658, 7.115, 11.638], [9.879, 5.026, 16.941]]}, "structure_after_r2SCAN": {"cell_angstrom": [10.5, 10.5, 30.0], "elements": "O Si O O O Si Si Si Si O O Si O O Si O O Si O O O Si O O O O O Si Si Si O O O O O Si O Si O Si O O O Si Si O O O Si Si O O Si O Si O O O O O O Si O O Si O O O O O O Si Hf O O Hf O Hf O Hf O O Hf O Hf O O O O O Hf Hf Hf O O Hf O O O Hf O Hf O Hf O O O O Hf Hf Hf Hf O Hf O O O Hf O O O O O Hf O Hf O O O O Hf O O O O Hf O O O O O Hf O O Mo O O O Ge O O O O O O Ge O O O Mo O O O O Mo O O O Ge O Ge Mo", "tags": "0001011010000111101011011110001101000101110000011001111010000110010101112222112111222211111122212211222211112211122221122121221111122111212222111111111111111111111111111111", "positions_angstrom": [[9.705, 2.914, 5.265], [5.353, 4.503, 6.676], [2.316, 9.972, 5.79], [6.162, 3.733, 10.554], [0.91, 6.389, 7.606], [9.201, 6.452, 11.816], [5.112, 10.478, 11.7], [0.956, 6.766, 6.006], [1.09, 6.829, 15.156], [6.154, 0.969, 7.871], [7.594, 1.298, 5.703], [10.492, 2.656, 8.415], [0.578, 3.699, 7.32], [7.559, 8.946, 9.831], [4.926, 2.718, 10.82], [1.505, 7.328, 9.92], [1.655, 10.3, 10.617], [9.18, 1.547, 6.042], [5.166, 10.11, 10.12], [6.654, 5.392, 6.297], [1.134, 3.686, 11.644], [2.17, 10.054, 12.169], [1.204, 1.643, 8.793], [1.316, 10.512, 13.447], [0.118, 7.003, 12.37], [5.578, 1.627, 11.899], [9.421, 2.381, 12.25], [7.882, 5.614, 7.302], [3.874, 9.891, 6.326], [2.011, 6.292, 8.791], [9.218, 4.842, 11.805], [6.439, 6.362, 9.919], [5.508, 2.968, 6.159], [2.516, 8.482, 12.291], [10.183, 0.298, 5.692], [0.75, 9.684, 6.255], [4.953, 0.424, 5.624], [7.704, 7.366, 9.528], [9.308, 1.839, 7.64], [2.437, 4.418, 11.046], [0.001, 10.503, 15.824], [3.675, 3.478, 11.409], [0.666, 5.363, 5.183], [6.073, 1.426, 6.306], [3.725, 6.947, 6.489], [9.153, 5.271, 6.457], [5.13, 4.514, 8.297], [2.204, 4.811, 9.469], [10.069, 3.573, 11.336], [10.303, 4.247, 5.999], [4.221, 5.457, 6.031], [9.878, 3.299, 9.758], [0.791, 0.096, 9.27], [9.77, 10.448, 9.816], [6.325, 4.822, 9.374], [3.804, 10.355, 7.891], [7.658, 0.928, 10.909], [2.442, 7.147, 5.553], [4.506, 8.368, 6.252], [0.769, 9.697, 7.888], [0.193, 8.203, 5.789], [8.471, 10.039, 10.649], [6.034, 9.452, 12.47], [7.91, 7.113, 7.952], [4.909, 0.551, 8.84], [8.285, 9.167, 19.012], [7.689, 4.542, 8.523], [4.414, 1.946, 9.51], [3.37, 6.848, 8.085], [3.637, 0.227, 12.236], [9.058, 6.884, 10.259], [1.367, 10.072, 15.087], [0.908, 7.319, 24.268], [0.899, 3.317, 22.7], [0.908, 5.842, 22.884], [4.406, 2.065, 24.281], [0.848, 8.793, 18.073], [0.668, 8.882, 20.335], [2.657, 6.168, 24.7], [0.708, 5.539, 20.468], [2.261, 6.052, 14.296], [6.372, 7.747, 17.27], [6.155, 4.728, 23.174], [6.158, 0.917, 24.707], [0.904, 2.062, 24.28], [7.904, 11.096, 22.886], [6.65, 1.921, 20.577], [1.021, 3.921, 19.443], [2.643, 9.389, 20.883], [2.188, 1.623, 18.264], [4.495, 2.212, 20.696], [2.529, 7.604, 17.956], [7.906, 7.318, 24.271], [4.402, 8.566, 22.693], [0.906, 11.097, 22.879], [8.108, 11.045, 20.083], [2.654, 3.359, 24.655], [7.901, 3.318, 22.695], [2.681, 5.225, 21.154], [1.043, 2.05, 19.853], [6.158, 8.608, 24.648], [7.905, 2.067, 24.279], [4.407, 11.093, 22.892], [2.656, 4.727, 23.179], [9.45, 4.757, 21.106], [2.585, 1.856, 21.028], [4.53, 11.006, 19.567], [4.003, 7.037, 19.21], [6.155, 9.98, 23.176], [9.655, 9.983, 23.165], [7.897, 3.598, 20.507], [9.73, 9.917, 17.603], [10.298, 3.719, 16.748], [4.406, 7.313, 24.276], [2.649, 8.611, 24.646], [9.648, 3.363, 24.657], [7.901, 8.568, 22.686], [4.539, 5.564, 20.449], [4.387, 3.787, 19.569], [9.657, 6.173, 24.698], [4.405, 5.842, 22.885], [7.413, 3.624, 18.533], [9.656, 8.614, 24.636], [4.535, 9.001, 20.155], [4.402, 3.314, 22.695], [2.654, 9.979, 23.171], [6.266, 4.689, 21.128], [7.267, 8.565, 14.712], [9.804, 7.342, 20.692], [9.395, 9.808, 21.162], [3.673, 0.667, 17.582], [9.657, 0.919, 24.696], [6.156, 6.167, 24.699], [6.466, 9.767, 20.948], [10.072, 5.794, 18.555], [7.875, 8.06, 20.691], [2.651, 0.916, 24.699], [2.716, 10.56, 15.804], [7.905, 5.846, 22.883], [0.908, 8.568, 22.682], [6.153, 3.359, 24.65], [9.654, 4.73, 23.18], [9.322, 2.123, 20.412], [1.598, 7.159, 19.671], [7.641, 1.984, 12.54], [8.154, 5.608, 16.67], [5.36, 1.724, 17.197], [7.669, 0.925, 13.806], [6.362, 4.154, 14.884], [8.996, 8.12, 16.665], [4.68, 7.21, 13.561], [3.929, 6.857, 16.253], [3.707, 9.212, 18.132], [10.133, 6.17, 14.993], [0.027, 10.746, 19.244], [6.971, 2.326, 17.474], [8.087, 0.995, 17.914], [6.382, 5.908, 15.017], [4.602, 4.248, 14.614], [7.518, 7.3, 16.144], [8.773, 9.41, 12.126], [2.76, 5.796, 11.798], [7.863, 6.943, 12.583], [6.971, 3.524, 13.223], [4.096, 6.106, 14.691], [1.353, 8.4, 15.015], [1.341, 6.328, 16.713], [6.027, 7.287, 20.526], [7.467, 8.598, 13.024], [7.252, 3.03, 15.811], [1.692, 7.154, 11.646], [9.991, 5.357, 16.889]]}, "run_times": ["melt and quench of 2 cells with the learned potential PET-MAD, 64 runs (172 atoms): 2,213 to 8,244 s each on 4 vCPUs (AMD EPYC, Intel Xeon).", "r²SCAN relaxation, 128 runs (172 atoms): 115 to 1,035 s each on 16 vCPUs (AMD EPYC, Intel Xeon).", "HSE06 single point, 4 runs (172 atoms): 483 to 725 s each on 16 vCPUs (AMD EPYC, Intel Xeon)."]}